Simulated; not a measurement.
{"formula": "LaAg2F6", "space_group": "C2/m", "property": "plasma frequency and Fermi velocity", "method": {"name": "r²SCAN", "program": "The DFT code and BoltzTraP2 26.3.1", "known_error": "In our tests on 28 metals, its plasma frequencies missed the measured ones by 13% in the median and were mostly too high, most of all in the magnets Fe and FeSn, at 1.7 and 2.6 times the measured."}, "notes": ["BoltzTraP2 interpolated the bands from 1243 irreducible k-points. The sums over the Fermi surface are at 300 K, without spin–orbit coupling. The plasma frequency is Drude's, unscreened. All electrons are taken to have one mean free path λ, which isn't calculated. Correlations that make electrons heavier are left out.", "These are the figures of the magnetic order that is given, and can change much with that order.", "The remaining notes are on the crystal's structure and ground state.", "Without a U, r²SCAN can turn an insulating oxide or halide with moments into a metal.", "r²SCAN can give a metal moments that are too large, or that the real one lacks, and can choose the wrong order."], "caution": "Some of these results are doubtful; see the notes after them.", "structure": {"cell": {"a": 13.498, "b": 4.463, "c": 4.557, "beta": 103.37}, "sites": [["Ag", "4i", 0.2531, 0, 0.6944], ["La", "2a", 0, 0, 0], ["F", "4i", 0.0908, 0, 0.5759], ["F", "4i", 0.1939, 0, 0.1395], ["F", "4i", 0.4155, 0, 0.8415]], "relaxed_in": "r²SCAN", "starting_structure": "a calculated one from the Alexandria database"}, "values": {"plasma_frequency_eV": 1.05, "rms_fermi_velocity_1e5_m_per_s": 1.6, "resistivity_times_mean_free_path_1e-16_ohm_m2": 75.3, "lowest_plasma_frequency_eV": 0.56, "highest_plasma_frequency_eV": 1.44, "resistivity_times_mean_free_path_along_best_axis_1e-16_ohm_m2": 42.5, "resistivity_times_mean_free_path_along_worst_axis_1e-16_ohm_m2": 227, "spin_polarisation_of_current_percent": -100}, "ground_state": {"method": "r²SCAN", "program": "dft", "energy_above_hull_meV_per_atom": 88, "magnetic_order": "ferromagnetic"}, "notes_on_the_results": {"notes": ["The plasma frequency is 1.44 eV at 3° from the normal to the bc plane, 0.97 along b and 0.56 at 3° from c, with a root mean square of 1.05.", "The resistivity times λ is 42.5 × 10⁻¹⁶ Ω m² at 3° from the normal to the bc plane, 83.9 along b and 227 at 3° from c, with a harmonic mean of 75.3.", "The mean plasma frequency is 0.00 eV for the majority spin and 1.05 eV for the minority spin, which add in squares. In these sums the two spins have 0.00 and 0.25 states per eV and atom. With one relaxation time, the current's spin polarisation is 100%, in favour of the minority spin.", "In this method it has few carriers, whose number rests on a slight overlap of the bands, so these figures are only rough."]}, "run_times": {"this_property": ["r²SCAN single point with band energies, 6 runs (9 atoms, 768 k-points, spin-polarised): from 23 s to 42 s (both of those: bands at 320 k-points) on 16 vCPUs (Intel Xeon), summing to 3.2 min.", "BoltzTraP2, band interpolation and Boltzmann transport, 3 runs (9 atoms, 3 bands): from 3 s (176 irreducible k-points) to 8 s (1,243 irreducible k-points) on 4 vCPUs (AMD EPYC), summing to 14 s.", "Together these used 52 vCPU-minutes."]}}